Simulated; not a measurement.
{"film": "amorphous InGaZnO₄ of low density (5.24 g/cm³)", "defect": "an oxygen vacancy", "method": "Plane-wave PAW DFT in VASP 6.6.1, with the potentials In_d, Ga_d_GW, Zn, O and H, at 450 eV, in a periodic amorphous cell of about 72 metal atoms, made self-consistent at the one k-point (¼, ¼, ¼). Each run begins with a rough one in PBEsol, which in a charged cell gives a BRMIX warning, as it starts from neutral atoms. Every run is a single point at a structure that r²SCAN relaxed in our DFT code, in a cell that a learned potential had quenched. A defect's structure is a minimum from a search about one site. It needn't be the lowest there, nor its charge the stable one. The cell has one defect for about 100 O, and a uniform background cancels any charge. Its O are matched to the perfect film's by the least movement, which also names any vacant site, and a distance from the defect is from the nearest of that site and its H. r²SCAN and LAK are meta-GGAs, and HSE06 is a screened hybrid. A hyperfine coupling, as ESR or ENDOR sees it, is between the cell's one unpaired electron and a nucleus, with the atoms at rest, scalar relativity and no spin–orbit coupling. It has an isotropic (Fermi contact) part and a dipolar one, and its principal values include both. The core's polarisation is included for O, and left out for the metals. The nuclear g-factors are 5.586 for ¹H, −0.758 for ¹⁷O, 1.231 for ¹¹⁵In, 1.344 for ⁶⁹Ga and 0.350 for ⁶⁷Zn, from PySCF's table. An atom's spin is that within its own sphere, so the atoms' spins add up to less than one, and H's small sphere holds only about 37% of a neutral H atom's. The spread is the share of the atoms over which the spin lies, by the participation ratio of their spins' sizes. The pattern's standard deviation is that in field of all the ESR lines together, resolved splittings included, from the couplings of all the cell's In, Ga and H, taken as those isotopes, over all directions, at a g of 2 and in a much greater field. It isn't one line's width, and where one nucleus gives most of it, ESR may see separate lines. In, Ga and Zn count as bonded to O within 2.65, 2.35 and 2.5 Å, and to H within 2.45, 2.2 and 2.25, and H to O within 1.3.", "film's_making": "The film is modelled by 8 cubic, periodic and stoichiometric cells of 168 atoms, with no surface and no hydrogen of their own. A learned potential cooled each from a melt, at 10 K/ps from 1,900 to 700 K, in a swollen box that it then released, which left it less dense, with wider voids. r²SCAN relaxed the cells to zero pressure, though a cube keeps a shear stress of about 1 GPa, and aged them: it put a vacancy (neutral, and +2) or a proton at each O, or a hydride beside each metal atom, relaxed, undid that and relaxed again, and kept any form that was over 0.04 eV lower with no O–O or metal–metal bond. A wider search can still find lower ones. A sputtered or ALD film isn't made so, and its structure may differ.", "known_errors": "Such a form is almost never the stable one, and many sites have none. Of about 2,100, 99% lay over the mean of the two neighbouring charges in HSE06, and a neutral H atom by 1.7 to 3.2 eV. In eight small radicals in r²SCAN, each element's largest principal values were on average within 3% of those of PySCF with all electrons. In another, whose spin lies in a p orbital of O, r²SCAN's isotropic part there was 50% too large, and HSE06's 4%. At a Zn with spin in its d shell, the core's term that is left out can exceed the isotropic coupling. In six defects' cells in r²SCAN, four k-points moved the largest isotropic coupling by at most 3%, though in three the gap closed, so a larger cell, which wasn't tried, might not hold the electron so. LAK's and HSE06's values are at r²SCAN's structure, and would differ at their own. No second code has repeated a film.", "lab_check": "Against the largest principal values at ten nuclei, of interstitial Zn in ZnSe, H in CaF₂, muonium in MgO and the radicals ZnH, GaO and InO, HSE06's median miss was 5%, with eight within 30%, which passes our bars of 15% and three quarters. r²SCAN's was 5%, and LAK's 6%. But the only Ga and In among them, in GaO and InO, were 46 and 68% too small in HSE06, 30 and 44% in r²SCAN, and 10 and 12% in LAK. We found no measured coupling of a vacancy, or in a film.", "series": "Hyperfine couplings: oxygen vacancies in amorphous InGaZnO₄ of low density (5.24 g/cm³)", "cell": {"name": "cell 2, site 117", "atoms_with_no_defect": "In24 Ga24 Zn24 O96", "side_Å": 13.11, "film's_density_g/cm³": 5.24}, "charge": "+1", "metals_about_the_vacant_site_in_the_perfect_film": "In2Zn2", "atoms_within_4_Å_of_the_defect_or_described_below,_by_their_numbers_in_this_cell,_xyz_in_Å": "the vacant site: 0.00 0.00 0.00; In 7: 0.16 1.48 1.07; In 4: -0.28 -1.62 1.34; Zn 54: -0.93 -0.74 -1.81; Zn 65: 1.97 -0.70 -0.85; O 104: -1.17 -2.08 -0.49; O 156: 1.85 -1.65 0.75; O 74: 1.20 -0.03 -2.47; O 128: -1.24 1.01 -2.53; O 72: -1.86 1.22 2.20; O 106: -1.08 2.95 0.27; O 116: 1.99 2.38 0.58; O 147: 0.50 -1.00 3.15; Ga 27: 0.48 1.71 -2.90; O 143: 0.84 2.02 2.97; O 85: -2.09 -1.85 2.43; Ga 47: 2.31 -1.21 2.86; O 134: 3.82 0.10 -0.74; O 135: 0.14 -3.71 1.33; Ga 40: -2.65 2.66 1.27; In 12: 2.23 -3.78 0.74", "electrons": "one more than O²⁻, OH⁻, H⁻ and H₂ need", "spin's_spread": {"r²SCAN": 0.045, "LAK": 0.042, "HSE06": 0.038}, "atom_with_the_most_spin_in_its_sphere": {"r²SCAN": "In 7", "LAK": "In 7", "HSE06": "In 7"}, "nuclei,_which_are_any_H_and_the_atoms_with_the_most_spin_or_contact_density": [{"nucleus": "¹¹⁵In of atom 7", "neighbours": "O at 2.08, 2.09, 2.10 and 2.33 Å; nearest metal Zn at 3.01 Å", "from_the_defect_Å": 1.84, "in_the_perfect_film": "O at 2.05, 2.06, 2.06, 2.09 and 2.29 Å; nearest metal Zn at 2.96 Å", "moved_from_there_Å": 0.23, "spin_in_s,_p_and_d": {"r²SCAN": "0.106 0.098 0.003", "LAK": "0.114 0.108 0.000", "HSE06": "0.123 0.099 0.005"}, "isotropic_coupling_MHz": {"r²SCAN": 3239, "LAK": 3300, "HSE06": 3405}, "principal_values_MHz": {"r²SCAN": [3139, 3142, 3437], "LAK": [3194, 3197, 3510], "HSE06": [3298, 3301, 3616]}}, {"nucleus": "¹⁷O of atom 72", "neighbours_(and_how_many_O_each_metal_has)": "Ga at 1.89 Å (4 O), Zn at 2.05 Å (4 O), In at 2.15 Å (5 O), In at 2.33 Å (4 O)", "from_the_defect_Å": 3.13, "in_the_perfect_film": "Ga at 1.88 Å (4 O), Zn at 2.06 Å (4 O), In at 2.15 Å (5 O), In at 2.29 Å (5 O)", "moved_from_there_Å": 0.06, "spin_in_s,_p_and_d": {"r²SCAN": "0.004 0.047 0.000", "LAK": "0.004 0.050 0.000", "HSE06": "0.005 0.046 0.000"}, "isotropic_coupling_MHz": {"r²SCAN": -37.6, "LAK": -40.1, "HSE06": -37.4}, "principal_values_MHz": {"r²SCAN": [-28.4, -28.4, -56.1], "LAK": [-30.8, -31.1, -58.4], "HSE06": [-28.1, -28.2, -55.9]}}, {"nucleus": "¹⁷O of atom 156", "neighbours_(and_how_many_O_each_metal_has)": "Zn at 1.86 Å (4 O), In at 2.17 Å (6 O), Ga at 2.21 Å (5 O), In at 2.21 Å (5 O)", "from_the_defect_Å": 2.59, "in_the_perfect_film": "Zn at 1.94 Å (4 O), In at 2.09 Å (5 O), Ga at 2.15 Å (5 O), In at 2.28 Å (6 O)", "moved_from_there_Å": 0.16, "spin_in_s,_p_and_d": {"r²SCAN": "0.004 0.041 0.000", "LAK": "0.004 0.043 0.000", "HSE06": "0.004 0.039 0.000"}, "isotropic_coupling_MHz": {"r²SCAN": -35.7, "LAK": -37.2, "HSE06": -36.4}, "principal_values_MHz": {"r²SCAN": [-27.1, -27.6, -52.4], "LAK": [-29.0, -29.2, -53.3], "HSE06": [-27.7, -28.4, -53.0]}}, {"nucleus": "¹¹⁵In of atom 4", "neighbours": "O at 2.07, 2.09, 2.13, 2.13 and 2.21 Å; nearest metal Ga at 3.03 Å", "from_the_defect_Å": 2.12, "in_the_perfect_film": "O at 2.08, 2.15, 2.15, 2.16, 2.16 and 2.28 Å; nearest metal Zn at 3.03 Å", "moved_from_there_Å": 0.07, "spin_in_s,_p_and_d": {"r²SCAN": "0.006 0.014 0.013", "LAK": "0.004 0.015 0.013", "HSE06": "0.007 0.016 0.013"}, "isotropic_coupling_MHz": {"r²SCAN": 165, "LAK": 117, "HSE06": 184}, "principal_values_MHz": {"r²SCAN": [138, 142, 215], "LAK": [89, 92, 171], "HSE06": [155, 159, 239]}}, {"nucleus": "⁶⁷Zn of atom 65", "neighbours": "O at 1.86, 1.91, 2.02 and 2.24 Å; nearest metal Zn at 2.73 Å", "from_the_defect_Å": 2.26, "in_the_perfect_film": "O at 1.94, 1.96, 2.00 and 2.03 Å; nearest metal Zn at 2.87 Å", "moved_from_there_Å": 0.31, "spin_in_s,_p_and_d": {"r²SCAN": "-0.002 0.001 0.011", "LAK": "-0.003 0.000 0.011", "HSE06": "-0.001 0.002 0.009"}, "isotropic_coupling_MHz": {"r²SCAN": -7.9, "LAK": -12.1, "HSE06": -5.9}, "principal_values_MHz": {"r²SCAN": [-5.6, -7.2, -10.8], "LAK": [-9.6, -11.5, -15.1], "HSE06": [-3.6, -5.6, -8.4]}}, {"nucleus": "¹¹⁵In of atom 12", "neighbours": "O at 2.06, 2.13, 2.17, 2.18, 2.28 and 2.42 Å; nearest metal In at 3.28 Å", "from_the_defect_Å": 4.45, "in_the_perfect_film": "O at 2.05, 2.09, 2.14, 2.20 and 2.23 Å; nearest metal In at 3.29 Å", "moved_from_there_Å": 0.16, "spin_in_s,_p_and_d": {"r²SCAN": "0.002 0.002 0.001", "LAK": "0.002 0.002 0.001", "HSE06": "0.002 0.002 0.001"}, "isotropic_coupling_MHz": {"r²SCAN": 58.2, "LAK": 50.4, "HSE06": 50.8}, "principal_values_MHz": {"r²SCAN": [55.5, 56.0, 63.1], "LAK": [47.6, 48.1, 55.4], "HSE06": [48.2, 48.6, 55.7]}}], "ESR_pattern's_standard_deviation_mT": {"whole": {"r²SCAN": 333.2, "LAK": 339.3, "HSE06": 350.3}, "without_the_nucleus_that_adds_most": {"r²SCAN": 18.9, "LAK": 14.0, "HSE06": 20.3}}, "run_times": ["r²SCAN single point with spin, and hyperfine couplings, in VASP (167 atoms): 2,421 s on 16 vCPUs (AMD EPYC).", "LAK single point with spin, and hyperfine couplings, in VASP (167 atoms): 3,199 s on 16 vCPUs (AMD EPYC).", "HSE06 single point with spin, and hyperfine couplings, in VASP (167 atoms): 3,612 s on 32 vCPUs (AMD EPYC)."]}